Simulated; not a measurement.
{"material": "amorphous Tb₀.₉Hf₀.₁O₁.₅₅ on Ga₂AsP", "family": "amorphous insulators on silicon, germanium and other cubic channels", "design": {"channel": "Ga2AsP", "host": "Tb", "guest": "Hf", "share": 0.1, "nitrogen": 0}, "what": "one periodic stack of amorphous Tb₀.₉Hf₀.₁O₁.₅₅ and Ga₂AsP(001), with two interfaces", "formula": "Ga48Hf5Tb42As20O85P20", "method": "A stack is periodic, with two abrupt interfaces on Ga₂AsP(001), and has no native oxide, interlayer, hydrogen or fixed charge. Both of the channel's faces end in Ga. The insulator has just enough extra anions to take the electrons of the faces' cut bonds. The channel is an unstrained, ordered cell of eight atoms, and not a random alloy. The insulator was melted and quenched between the faces by the learned potential PET-MAD, with every mass set to 25 u, under restraints that keep the channel whole, its back bonds free of anions, the anions apart and the film unpolarised. Then r²SCAN relaxed it for up to about eight steps at one k-point, with the channel's inner planes held, and lined up the two sides by the potentials at their atoms. The insulator's edges are medians over 6 cells of the glass alone, which PET-MAD quenched and r²SCAN relaxed. They are from PBE0 with 1/ε∞ of exact exchange, in one snapshot of PET-MAD's zero-point and 300 K vibrations. The channel's edges are HSE06's at r²SCAN's lattice, with the valence edge raised as spin–orbit coupling raises r²SCAN's. The code is our DFT code, but for the channel's lattice and spin–orbit shift and the glass's ε∞, which are VASP's.", "check_against_measurements": {"summary": "This method failed its check, against internal photoemission from one group on 12 channels and photoemission from seven groups on silicon. Between channels, a change in the insulator's conduction edge over the channel's valence edge was 0.68 eV off (root mean square), where 0.5 was allowed and predicting no change gives 0.70. A change of insulator was 0.69 eV off for electrons, against 0.64, and 0.87 for holes, against 0.92. Without silica, both were about twice as far off as predicting no change. Against internal photoemission, the conduction edges of insulators other than silica lay 0.5 eV too low on silicon, on average, and 0.5 eV too high on germanium. Barriers for holes were 0.7 eV too high on average, and Al₂O₃'s and HfO₂'s on silicon 0.9 to 2.3 eV too high. Nine of the alloy channels weren't compared, SiGe among them. The channel's gap, which the barrier for electrons subtracts, is unchecked, as are the density, the permittivity and the bonds.", "properties": {}}, "known_limit": "Where our DFT code holds a lanthanide's 4f shell in the core, it uses pslibrary's PAW files with an added f projector. That projector was set by agreement with VASP, so a repeat in VASP isn't wholly independent.", "caveats": ["The potential feels no long-range field, and it sets where the ions near the interface end up, and so the interface's dipole. Melting eight pairs again in r²SCAN moved their mean barriers by up to 0.7 eV, and the standard errors leave that out.", "A stack has a gap if r²SCAN gives it over 0.3 eV at its one k-point. The others are averaged in, and the mean is unsound if they are the majority.", "The learned potential treated Tb as Y. DFT has Tb with its 4f shell in the core, so the edges leave out any 4f levels.", "By our own rule, a cell is partly crystallised if its cations' strongest Bragg peak is over half a perfect crystal's. Glassy ones have 0.15 to 0.4 of it, and some lie between.", "The hybrid's gaps of these glasses can miss those of real films by about 2 eV either way. Silica's is 9.9 eV against a measured 8.9 (Afanas'ev and Stesmans, 2000)."], "this_stack": {"electron_barrier_ev": 1.209, "hole_barrier_ev": 2.683, "r2scan_gap_at_one_k_point_ev": 1.999}, "mean_of_all_stacks": {"electron_barrier_ev": 1.497, "hole_barrier_ev": 2.395, "percent_with_a_gap": 100.0}, "partly_crystallised": false, "strongest_bragg_peak_of_the_cations": 0.381, "mean_atom_of_the_channel_faces": {"bonds_to_insulator_anions": 2.0, "bonds_to_insulator_cations": 0.062, "bonds_along_the_face": 0.0, "share_with_under_four_bonds": 0.0}, "largest_force_left_ev_angstrom": 0.033, "quench_ps": 13.8, "structure_from_learned_potential": {"lattice_angstrom": [[11.115, 0.0, 0.0], [0.0, 11.115, 0.0], [0.0, 0.0, 31.64]], "sites_fractional": [["Ga", 0.0491, 0.0138, 0.4447], ["Ga", 0.2391, 0.2504, 0.4329], ["Ga", 0.9871, 0.4575, 0.4379], ["Ga", 0.2538, 0.7693, 0.4499], ["Ga", 0.4811, 0.9877, 0.4353], ["Ga", 0.7571, 0.2719, 0.4445], ["Ga", 0.5511, 0.5207, 0.4479], ["Ga", 0.737, 0.762, 0.4383], ["P", 0.1189, 0.369, 0.3895], ["As", 0.375, 0.1287, 0.3912], ["P", 0.1295, 0.8695, 0.3969], ["As", 0.3762, 0.6205, 0.4037], ["P", 0.6313, 0.3807, 0.3981], ["As", 0.8753, 0.1169, 0.4041], ["P", 0.6176, 0.8772, 0.3932], ["As", 0.88, 0.6276, 0.4006], ["Ga", 0.9949, 0.2379, 0.3516], ["Ga", 0.2449, 0.9976, 0.3509], ["Ga", 0.0041, 0.7484, 0.3532], ["Ga", 0.2476, 0.5029, 0.3524], ["Ga", 0.5085, 0.2549, 0.3516], ["Ga", 0.7482, 0.0027, 0.3531], ["Ga", 0.4983, 0.7451, 0.3524], ["Ga", 0.7521, 0.5072, 0.353], ["P", 0.125, 0.125, 0.3074], ["As", 0.375, 0.375, 0.3074], ["P", 0.125, 0.625, 0.3074], ["As", 0.375, 0.875, 0.3074], ["P", 0.625, 0.125, 0.3074], ["As", 0.875, 0.375, 0.3074], ["P", 0.625, 0.625, 0.3074], ["As", 0.875, 0.875, 0.3074], ["Ga", 0.0044, 0.0, 0.2635], ["Ga", 0.2456, 0.25, 0.2635], ["Ga", 0.0044, 0.5, 0.2635], ["Ga", 0.2456, 0.75, 0.2635], ["Ga", 0.5044, 0.0, 0.2635], ["Ga", 0.7456, 0.25, 0.2635], ["Ga", 0.5044, 0.5, 0.2635], ["Ga", 0.7456, 0.75, 0.2635], ["P", 0.125, 0.375, 0.2196], ["As", 0.375, 0.125, 0.2196], ["P", 0.125, 0.875, 0.2196], ["As", 0.375, 0.625, 0.2196], ["P", 0.625, 0.375, 0.2196], ["As", 0.875, 0.125, 0.2196], ["P", 0.625, 0.875, 0.2196], ["As", 0.875, 0.625, 0.2196], ["Ga", 0.0044, 0.25, 0.1757], ["Ga", 0.2456, 0.0, 0.1757], ["Ga", 0.0044, 0.75, 0.1757], ["Ga", 0.2456, 0.5, 0.1757], ["Ga", 0.5044, 0.25, 0.1757], ["Ga", 0.7456, 0.0, 0.1757], ["Ga", 0.5044, 0.75, 0.1757], ["Ga", 0.7456, 0.5, 0.1757], ["P", 0.125, 0.125, 0.1317], ["As", 0.375, 0.375, 0.1317], ["P", 0.125, 0.625, 0.1317], ["As", 0.375, 0.875, 0.1317], ["P", 0.625, 0.125, 0.1317], ["As", 0.875, 0.375, 0.1317], ["P", 0.625, 0.625, 0.1317], ["As", 0.875, 0.875, 0.1317], ["Ga", 0.0045, 0.9994, 0.0897], ["Ga", 0.2432, 0.2547, 0.088], ["Ga", 0.0013, 0.5023, 0.0845], ["Ga", 0.2566, 0.7397, 0.088], ["Ga", 0.51, 0.9934, 0.0891], ["Ga", 0.7471, 0.2525, 0.087], ["Ga", 0.5044, 0.4976, 0.0846], ["Ga", 0.7466, 0.7499, 0.0877], ["P", 0.1234, 0.3668, 0.0385], ["As", 0.391, 0.1357, 0.0506], ["P", 0.1382, 0.878, 0.0515], ["As", 0.3786, 0.6213, 0.0352], ["P", 0.6315, 0.3747, 0.0409], ["As", 0.8809, 0.1238, 0.0425], ["P", 0.6236, 0.868, 0.0424], ["As", 0.879, 0.6417, 0.0412], ["Ga", 0.0343, 0.2018, 0.9952], ["Ga", 0.2675, 0.0028, 0.0137], ["Ga", 0.0341, 0.7681, 0.0022], ["Ga", 0.2178, 0.5183, 0.9943], ["Ga", 0.515, 0.2378, 0.9992], ["Ga", 0.7298, 0.0169, 0.004], ["Ga", 0.5373, 0.7217, 0.9915], ["Ga", 0.7513, 0.5082, 0.9989], ["O", 0.3876, 0.466, 0.7576], ["Tb", 0.1805, 0.2963, 0.5654], ["Tb", 0.2952, 0.5036, 0.4878], ["O", 0.2854, 0.4626, 0.5539], ["Tb", 0.8626, 0.2538, 0.5353], ["Tb", 0.2661, 0.5237, 0.8714], ["O", 0.1438, 0.1426, 0.4623], ["O", 0.9095, 0.7048, 0.5094], ["O", 0.8531, 0.0672, 0.5283], ["Hf", 0.1897, 0.9436, 0.9264], ["Tb", 0.2345, 0.2635, 0.9341], ["O", 0.6554, 0.4132, 0.673], ["O", 0.2794, 0.8678, 0.879], ["O", 0.686, 0.2338, 0.497], ["O", 0.1842, 0.1438, 0.8051], ["O", 0.2424, 0.907, 0.7915], ["O", 0.0503, 0.148, 0.598], ["O", 0.0916, 0.9383, 0.4961], ["O", 0.0368, 0.937, 0.8675], ["Tb", 0.99, 0.5557, 0.926], ["Tb", 0.5058, 0.076, 0.7206], ["O", 0.5386, 0.7874, 0.9384], ["Tb", 0.7224, 0.6942, 0.5312], ["Tb", 0.217, 0.7819, 0.5718], ["O", 0.8546, 0.1565, 0.8571], ["O", 0.3878, 0.4583, 0.6527], ["O", 0.1681, 0.3592, 0.6299], ["O", 0.797, 0.8426, 0.7684], ["Tb", 0.7238, 0.2622, 0.8168], ["O", 0.7279, 0.8607, 0.5685], ["Tb", 0.1984, 0.0449, 0.7408], ["O", 0.8784, 0.3658, 0.4699], ["O", 0.4786, 0.528, 0.8773], ["O", 0.1625, 0.1407, 0.6813], ["Tb", 0.6274, 0.2148, 0.6308], ["O", 0.0181, 0.8435, 0.5946], ["Tb", 0.3124, 0.3054, 0.796], ["O", 0.856, 0.3663, 0.7844], ["O", 0.5713, 0.7385, 0.7977], ["O", 0.5123, 0.3261, 0.8159], ["Tb", 0.9315, 0.8909, 0.5315], ["O", 0.4966, 0.071, 0.4865], ["Tb", 0.2006, 0.5493, 0.6502], ["Tb", 0.3963, 0.0419, 0.6017], ["Hf", 0.2224, 0.5652, 0.757], ["O", 0.3209, 0.6797, 0.716], ["O", 0.3215, 0.6499, 0.8115], ["Tb", 0.3976, 0.8043, 0.7694], ["O", 0.6868, 0.339, 0.8803], ["O", 0.6498, 0.6414, 0.4666], ["O", 0.7449, 0.863, 0.4847], ["O", 0.4245, 0.2825, 0.9533], ["O", 0.637, 0.5975, 0.9703], ["O", 0.3676, 0.9311, 0.7139], ["O", 0.214, 0.0986, 0.8943], ["Tb", 0.5005, 0.3118, 0.8872], ["Tb", 0.5794, 0.9731, 0.9242], ["O", 0.0245, 0.2287, 0.937], ["O", 0.4994, 0.9045, 0.6352], ["Tb", 0.5067, 0.5313, 0.8088], ["O", 0.8505, 0.6045, 0.5797], ["O", 0.5399, 0.7113, 0.6808], ["O", 0.2503, 0.9119, 0.6335], ["Hf", 0.7367, 0.6697, 0.7795], ["O", 0.3013, 0.3256, 0.8696], ["Tb", 0.7345, 0.4738, 0.6118], ["O", 0.8459, 0.6875, 0.919], ["O", 0.1781, 0.4496, 0.7121], ["O", 0.1021, 0.4897, 0.4774], ["Tb", 0.9641, 0.7695, 0.7248], ["Tb", 0.016, 0.5603, 0.5338], ["O", 0.3494, 0.1879, 0.7413], ["O", 0.1008, 0.6171, 0.5926], ["O", 0.3252, 0.9275, 0.9659], ["Tb", 0.0465, 0.1323, 0.8554], ["O", 0.6754, 0.0709, 0.6811], ["Tb", 0.3414, 0.0272, 0.8411], ["O", 0.8367, 0.7723, 0.6646], ["Tb", 0.0788, 0.0, 0.641], ["Tb", 0.8795, 0.8733, 0.9072], ["O", 0.9604, 0.4108, 0.877], ["Tb", 0.2872, 0.0365, 0.5015], ["Tb", 0.846, 0.2932, 0.9137], ["O", 0.1699, 0.4501, 0.8062], ["O", 0.3251, 0.3074, 0.478], ["Tb", 0.2914, 0.288, 0.6807], ["O", 0.2308, 0.6981, 0.5033], ["O", 0.4458, 0.1721, 0.6588], ["O", 0.7714, 0.9682, 0.9509], ["O", 0.167, 0.1025, 0.981], ["O", 0.9037, 0.4944, 0.654], ["O", 0.0928, 0.627, 0.8701], ["O", 0.0021, 0.3744, 0.5572], ["Tb", 0.9781, 0.3002, 0.6374], ["O", 0.6937, 0.8687, 0.8749], ["O", 0.7732, 0.6064, 0.8349], ["Tb", 0.4965, 0.2693, 0.5221], ["O", 0.3327, 0.9223, 0.552], ["O", 0.0089, 0.9665, 0.7137], ["O", 0.3572, 0.8953, 0.4577], ["O", 0.6433, 0.5279, 0.7548], ["O", 0.0878, 0.6841, 0.7755], ["O", 0.5025, 0.0919, 0.8761], ["Tb", 0.1445, 0.7866, 0.8333], ["Tb", 0.6658, 0.0152, 0.5232], ["O", 0.4814, 0.978, 0.7897], ["O", 0.5727, 0.1125, 0.5751], ["Tb", 0.9664, 0.5036, 0.8167], ["O", 0.0735, 0.6912, 0.6749], ["O", 0.1009, 0.6304, 0.9808], ["O", 0.3305, 0.1744, 0.5534], ["O", 0.2092, 0.4637, 0.9379], ["O", 0.5658, 0.3679, 0.5837], ["O", 0.6114, 0.1159, 0.9779], ["O", 0.8785, 0.5991, 0.7489], ["O", 0.4959, 0.4738, 0.5009], ["Tb", 0.8288, 0.0764, 0.7206], ["Hf", 0.954, 0.683, 0.6265], ["O", 0.8526, 0.4368, 0.9609], ["Tb", 0.6611, 0.9369, 0.8107], ["Tb", 0.8156, 0.4297, 0.7174], ["Tb", 0.661, 0.8005, 0.631], ["O", 0.6994, 0.105, 0.7725], ["O", 0.8005, 0.2869, 0.6014], ["Tb", 0.5085, 0.5282, 0.7011], ["Tb", 0.6563, 0.66, 0.9006], ["Hf", 0.3789, 0.8026, 0.6653], ["O", 0.8841, 0.2471, 0.6962], ["Tb", 0.4454, 0.5211, 0.5883], ["O", 0.612, 0.633, 0.5913], ["O", 0.0407, 0.8616, 0.9526], ["O", 0.3326, 0.6822, 0.6179]]}, "structure_after_r2scan": {"lattice_angstrom": [[11.115, 0.0, 0.0], [0.0, 11.115, 0.0], [0.0, 0.0, 31.64]], "sites_fractional": [["Ga", 0.0447, 0.0166, 0.443], ["Ga", 0.2355, 0.2527, 0.4318], ["Ga", 0.9832, 0.4579, 0.4368], ["Ga", 0.2487, 0.7719, 0.449], ["Ga", 0.4779, 0.988, 0.4343], ["Ga", 0.7524, 0.2738, 0.443], ["Ga", 0.546, 0.5233, 0.4463], ["Ga", 0.7355, 0.7627, 0.4382], ["P", 0.1165, 0.3713, 0.3884], ["As", 0.3725, 0.1301, 0.3906], ["P", 0.1268, 0.8716, 0.3959], ["As", 0.374, 0.6236, 0.4027], ["P", 0.6282, 0.3828, 0.3968], ["As", 0.8723, 0.1184, 0.4034], ["P", 0.6169, 0.8786, 0.3928], ["As", 0.8784, 0.6291, 0.4004], ["Ga", 0.9946, 0.2375, 0.3512], ["Ga", 0.2442, 0.9975, 0.3507], ["Ga", 0.0036, 0.7479, 0.3526], ["Ga", 0.2477, 0.5037, 0.3522], ["Ga", 0.5081, 0.2546, 0.3513], ["Ga", 0.747, 0.0026, 0.3527], ["Ga", 0.4985, 0.7457, 0.3523], ["Ga", 0.7516, 0.5077, 0.3528], ["P", 0.125, 0.125, 0.3074], ["As", 0.375, 0.375, 0.3074], ["P", 0.125, 0.625, 0.3074], ["As", 0.375, 0.875, 0.3074], ["P", 0.625, 0.125, 0.3074], ["As", 0.875, 0.375, 0.3074], ["P", 0.625, 0.625, 0.3074], ["As", 0.875, 0.875, 0.3074], ["Ga", 0.0044, 0.0, 0.2635], ["Ga", 0.2456, 0.25, 0.2635], ["Ga", 0.0044, 0.5, 0.2635], ["Ga", 0.2456, 0.75, 0.2635], ["Ga", 0.5044, 0.0, 0.2635], ["Ga", 0.7456, 0.25, 0.2635], ["Ga", 0.5044, 0.5, 0.2635], ["Ga", 0.7456, 0.75, 0.2635], ["P", 0.125, 0.375, 0.2196], ["As", 0.375, 0.125, 0.2196], ["P", 0.125, 0.875, 0.2196], ["As", 0.375, 0.625, 0.2196], ["P", 0.625, 0.375, 0.2196], ["As", 0.875, 0.125, 0.2196], ["P", 0.625, 0.875, 0.2196], ["As", 0.875, 0.625, 0.2196], ["Ga", 0.0044, 0.25, 0.1757], ["Ga", 0.2456, 0.0, 0.1757], ["Ga", 0.0044, 0.75, 0.1757], ["Ga", 0.2456, 0.5, 0.1757], ["Ga", 0.5044, 0.25, 0.1757], ["Ga", 0.7456, 0.0, 0.1757], ["Ga", 0.5044, 0.75, 0.1757], ["Ga", 0.7456, 0.5, 0.1757], ["P", 0.125, 0.125, 0.1317], ["As", 0.375, 0.375, 0.1317], ["P", 0.125, 0.625, 0.1317], ["As", 0.375, 0.875, 0.1317], ["P", 0.625, 0.125, 0.1317], ["As", 0.875, 0.375, 0.1317], ["P", 0.625, 0.625, 0.1317], ["As", 0.875, 0.875, 0.1317], ["Ga", 0.0044, 0.9999, 0.0893], ["Ga", 0.2409, 0.2558, 0.0878], ["Ga", 0.0007, 0.5026, 0.0845], ["Ga", 0.2546, 0.7408, 0.0879], ["Ga", 0.5088, 0.9945, 0.0892], ["Ga", 0.7457, 0.2526, 0.0871], ["Ga", 0.5025, 0.4991, 0.0851], ["Ga", 0.745, 0.7511, 0.0875], ["P", 0.1186, 0.3654, 0.0378], ["As", 0.3881, 0.1362, 0.0508], ["P", 0.1373, 0.8786, 0.0503], ["As", 0.3736, 0.62, 0.0355], ["P", 0.6286, 0.3756, 0.0416], ["As", 0.8764, 0.1223, 0.0422], ["P", 0.6196, 0.8682, 0.0422], ["As", 0.8774, 0.6417, 0.0409], ["Ga", 0.0266, 0.2003, 0.9942], ["Ga", 0.2661, 0.005, 0.0126], ["Ga", 0.0298, 0.7682, 0.0016], ["Ga", 0.2115, 0.518, 0.9941], ["Ga", 0.5103, 0.24, 0.9997], ["Ga", 0.7231, 0.0185, 0.0034], ["Ga", 0.5316, 0.7205, 0.9924], ["Ga", 0.747, 0.509, 0.9994], ["O", 0.38, 0.4673, 0.7567], ["Tb", 0.1725, 0.2997, 0.564], ["Tb", 0.2912, 0.507, 0.4866], ["O", 0.2782, 0.4671, 0.5527], ["Tb", 0.8552, 0.2563, 0.5337], ["Tb", 0.2568, 0.5232, 0.8714], ["O", 0.1379, 0.1454, 0.4602], ["O", 0.8977, 0.7038, 0.507], ["O", 0.8445, 0.0685, 0.5276], ["Hf", 0.184, 0.9461, 0.9267], ["Tb", 0.2287, 0.2634, 0.9351], ["O", 0.6471, 0.419, 0.6727], ["O", 0.27, 0.8679, 0.8788], ["O", 0.6797, 0.2363, 0.4951], ["O", 0.1747, 0.1439, 0.8053], ["O", 0.2344, 0.9055, 0.7911], ["O", 0.0436, 0.1503, 0.5964], ["O", 0.0864, 0.94, 0.4942], ["O", 0.0273, 0.9425, 0.8666], ["Tb", 0.9814, 0.5533, 0.9265], ["Tb", 0.4979, 0.0748, 0.7204], ["O", 0.5266, 0.7833, 0.939], ["Tb", 0.7108, 0.6961, 0.5311], ["Tb", 0.2081, 0.7862, 0.5713], ["O", 0.8393, 0.1527, 0.8561], ["O", 0.3809, 0.4621, 0.6524], ["O", 0.1633, 0.3621, 0.6289], ["O", 0.7885, 0.8469, 0.7694], ["Tb", 0.7143, 0.2641, 0.8158], ["O", 0.7159, 0.8635, 0.5682], ["Tb", 0.1881, 0.0458, 0.7402], ["O", 0.8737, 0.3666, 0.4681], ["O", 0.4689, 0.5258, 0.8774], ["O", 0.157, 0.1414, 0.6789], ["Tb", 0.6232, 0.2158, 0.6308], ["O", 0.0093, 0.844, 0.5923], ["Tb", 0.3041, 0.3058, 0.7959], ["O", 0.8505, 0.3647, 0.7833], ["O", 0.5642, 0.7397, 0.7983], ["O", 0.5022, 0.3262, 0.8155], ["Tb", 0.9239, 0.8918, 0.5289], ["O", 0.4907, 0.0734, 0.4853], ["Tb", 0.1931, 0.5533, 0.6507], ["Tb", 0.384, 0.0488, 0.6021], ["Hf", 0.2136, 0.5661, 0.7574], ["O", 0.3075, 0.6782, 0.7141], ["O", 0.3145, 0.6496, 0.8106], ["Tb", 0.3898, 0.8034, 0.7681], ["O", 0.6797, 0.347, 0.8789], ["O", 0.6445, 0.6435, 0.4649], ["O", 0.7383, 0.8648, 0.4844], ["O", 0.4186, 0.2837, 0.9538], ["O", 0.6318, 0.5976, 0.9711], ["O", 0.3526, 0.9343, 0.7133], ["O", 0.2074, 0.0992, 0.894], ["Tb", 0.4931, 0.3126, 0.8872], ["Tb", 0.5644, 0.9722, 0.9258], ["O", 0.0154, 0.2227, 0.9354], ["O", 0.4864, 0.9091, 0.6354], ["Tb", 0.4989, 0.5332, 0.8087], ["O", 0.8427, 0.609, 0.5785], ["O", 0.5291, 0.7241, 0.6848], ["O", 0.2381, 0.9138, 0.6322], ["Hf", 0.73, 0.6736, 0.7799], ["O", 0.2917, 0.324, 0.8696], ["Tb", 0.7264, 0.4769, 0.6111], ["O", 0.8384, 0.6872, 0.9195], ["O", 0.1674, 0.4499, 0.7127], ["O", 0.0974, 0.4865, 0.4767], ["Tb", 0.9571, 0.7728, 0.7245], ["Tb", 0.0113, 0.5641, 0.5326], ["O", 0.3399, 0.1873, 0.7411], ["O", 0.0932, 0.6186, 0.5926], ["O", 0.3277, 0.9395, 0.9631], ["Tb", 0.0368, 0.1409, 0.857], ["O", 0.669, 0.063, 0.6789], ["Tb", 0.3305, 0.0274, 0.8404], ["O", 0.8318, 0.7782, 0.664], ["Tb", 0.0655, 0.0009, 0.6405], ["Tb", 0.87, 0.8742, 0.9067], ["O", 0.9517, 0.4037, 0.8769], ["Tb", 0.2833, 0.04, 0.4999], ["Tb", 0.8325, 0.2885, 0.9144], ["O", 0.1632, 0.4513, 0.8066], ["O", 0.3206, 0.3091, 0.4771], ["Tb", 0.2847, 0.2911, 0.681], ["O", 0.2211, 0.7006, 0.5022], ["O", 0.4405, 0.1765, 0.6593], ["O", 0.7617, 0.9711, 0.95], ["O", 0.16, 0.1017, 0.9808], ["O", 0.8974, 0.4998, 0.6532], ["O", 0.0806, 0.6248, 0.8692], ["O", 0.9929, 0.3792, 0.5574], ["Tb", 0.9711, 0.3035, 0.6359], ["O", 0.6804, 0.8651, 0.8764], ["O", 0.7718, 0.6093, 0.8345], ["Tb", 0.4912, 0.2729, 0.5213], ["O", 0.3274, 0.9258, 0.5515], ["O", 0.0005, 0.9715, 0.7133], ["O", 0.3557, 0.8944, 0.457], ["O", 0.6371, 0.5297, 0.7551], ["O", 0.0792, 0.684, 0.7753], ["O", 0.4973, 0.0909, 0.8745], ["Tb", 0.1315, 0.7894, 0.8338], ["Tb", 0.6568, 0.0168, 0.5231], ["O", 0.4728, 0.9769, 0.7884], ["O", 0.5632, 0.1162, 0.5751], ["Tb", 0.9577, 0.505, 0.8171], ["O", 0.0664, 0.6991, 0.6738], ["O", 0.0977, 0.6317, 0.9797], ["O", 0.3239, 0.1778, 0.5518], ["O", 0.2005, 0.4634, 0.9375], ["O", 0.5596, 0.3714, 0.5829], ["O", 0.607, 0.1202, 0.9774], ["O", 0.8696, 0.6029, 0.7484], ["O", 0.4929, 0.4767, 0.4995], ["Tb", 0.819, 0.0775, 0.7203], ["Hf", 0.9459, 0.6849, 0.6256], ["O", 0.8439, 0.4348, 0.9606], ["Tb", 0.6517, 0.9414, 0.8122], ["Tb", 0.8075, 0.4331, 0.7169], ["Tb", 0.6525, 0.809, 0.6322], ["O", 0.6839, 0.1085, 0.7703], ["O", 0.7936, 0.2894, 0.5999], ["Tb", 0.4998, 0.5354, 0.7013], ["Tb", 0.6472, 0.6607, 0.9014], ["Hf", 0.3667, 0.8073, 0.6649], ["O", 0.8693, 0.2481, 0.6935], ["Tb", 0.4373, 0.5244, 0.5884], ["O", 0.6039, 0.6383, 0.5938], ["O", 0.0352, 0.8616, 0.9518], ["O", 0.3249, 0.6863, 0.6175]]}, "definitions": "The barrier for holes is the channel's valence edge less the insulator's, and that for electrons is the insulator's conduction edge less the channel's. By our own rule, the glass's valence edge passes over one filled level for every 20 anions, which in oxides usually puts it 0.2 to 0.7 eV under the highest, and with nitrogen can put it further. Its conduction edge passes over up to as many empty levels that are spread over fewer than ten atoms.", "run_times": ["r²SCAN and HSE06 on the channel's crystal in our DFT code (8 atoms): 49 s on 16 vCPUs (AMD EPYC).", "melt, quench and vibrations of the glass with PET-MAD, 6 runs (97 atoms): 772 to 885 s each on 4 vCPUs (Intel Xeon).", "r²SCAN relaxation of the glass in our DFT code, 6 runs (97 atoms): 144 to 736 s each on 16 vCPUs (AMD EPYC, Intel Xeon).", "levels of the glass in our DFT code, once with HSE06 and twice with dielectric-dependent PBE0, 6 runs (97 atoms): 218 to 543 s each on 16 vCPUs (AMD EPYC, Intel Xeon).", "melt and quench of the insulator on the channel with PET-MAD, 10 runs (220 atoms): 652 to 1,135 s each on 16 vCPUs (AMD EPYC, Intel Xeon).", "r²SCAN relaxation of the stack in our DFT code, 10 runs (220 atoms): 231 to 627 s each on 16 vCPUs (AMD EPYC, Intel Xeon)."]}